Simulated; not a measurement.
{"formula": "BaUZrS6", "space_group": "P-31c", "property": "orbital make-up of the electronic states", "method": {"name": "r²SCAN+rVV10, with Löwdin's projections of the states", "program": "our DFT code", "known_error": "In our tests on 61 crystals, our DFT code and VASP agreed within 0.05 eV on a centre and 1 point on a share nine times in ten, but another choice of orbitals often changes a share by 10 to 60% of itself, and typically moves a centre by 0.1 eV, or by 0.3 for an early metal's d and 0.7 for a metal's p."}, "notes": ["Our DFT code projects the states on free atoms' orbitals, made orthogonal by Löwdin's method, and our own script averages over energy, so counts and shares are approximate.", "A shell's centre is the mean energy of the middle 80% of its filled states, over all its element's atoms, and its marks are the means around their 10% and 90% points. Its count includes its share of the bonds, so a formally empty shell has one too.", "Energies are from the valence-band top, and states are counted down to −12 eV, or −17 for Ba 5p, U 6d, Zr 4d and S 3p. A shell may have gaps between its marks, so its centre is a mean and needn't be a level. Weight in a distant band can pull a mark far out, and the centre too.", "In reality the 5f states of U are much changed by spin–orbit coupling and by correlation, which are left out, so their figures are only a rough guide.", "The shares of the highest filled and the lowest empty state are means over any states that are degenerate with them. Those within 0.3 eV can differ, since a flatter band nearby can outweigh that state.", "The rest of the states lies in shells that aren't named, such as most elements' outer s, or in no orbital, as between the atoms. Most metals' empty p shells aren't projected on, so their neighbours' counts and shares take in part of that weight.", "The empty d shell of Ba is projected on for the shares, and not for the counts.", "The d shells of Ba and U are wide enough to take in part of the neighbours' states, so their weight in the filled states can be too high.", "These states are calculated without spin–orbit coupling, which would split Ba 5p.", "The remaining notes are on the crystal's structure and ground state.", "The gap in r²SCAN+rVV10 is typically 20 to 30% too narrow, by our tests.", "With spin–orbit coupling a gap in r²SCAN+rVV10 is usually too narrow, so it needn't be nearer the real one than the gap without."], "structure": {"cell": {"a": 6.672, "c": 13.101}, "sites": [["Ba", "2b", 0, 0, 0], ["U", "2c", "1/3", "2/3", 0.25], ["Zr", "2d", "2/3", "1/3", 0.25], ["S", "12i", 0.0009, 0.3883, 0.1361]], "relaxed_in": "r²SCAN+rVV10", "starting_structure": "a calculated one from the Alexandria database"}, "values": {"filled_shells": {"Ba 5p": {"electrons_per_atom": 6.0, "centre_eV": -12.02, "lower_mark_eV": -12.5, "upper_mark_eV": -10.8}, "U 6d": {"electrons_per_atom": 2.9, "centre_eV": null, "lower_mark_eV": null, "upper_mark_eV": -1.3}, "U 5f": {"electrons_per_atom": 2.8, "centre_eV": -1.01, "lower_mark_eV": -2.3, "upper_mark_eV": -0.4}, "Zr 4d": {"electrons_per_atom": 2.6, "centre_eV": null, "lower_mark_eV": null, "upper_mark_eV": -1.2}, "S 3p": {"electrons_per_atom": 4.6, "centre_eV": -1.67, "lower_mark_eV": -3.0, "upper_mark_eV": -0.4}}, "shares_within_0.3_eV_of_the_valence_band_top_percent": {"S 3p": 88, "U 5f": 6, "Ba 5d": 1, "U 6d": 1, "Zr 4d": 1, "the rest": 3}, "shares_within_0.3_eV_of_the_conduction_band_bottom_percent": {"U 5f": 90, "S 3p": 4, "Zr 4d": 3, "Ba 5d": 1, "the rest": 1}, "shares_of_the_highest_filled_state_percent": {"S 3p": 91, "U 5f": 5, "the rest": 4}, "shares_of_the_lowest_empty_state_percent": {"U 5f": 97, "S 3p": 1, "Ba 5d": 1, "the rest": 1}}, "ground_state": {"method": "r²SCAN+rVV10", "program": "our DFT code", "energy_above_hull_meV_per_atom": 104, "magnetic_order": "none"}, "notes_on_the_results": {"notes": ["Part of U 6d lies far down, among the s bands, which pull its lower mark down to −11.7 eV, and can pull its centre too, which comes out at −4.32 eV, so neither is given as a value.", "Part of Zr 4d lies far down, among the s bands, which pull its lower mark down to −9.1 eV, and can pull its centre too, which comes out at −2.79 eV, so neither is given as a value.", "The highest energy at which Ba 5p holds most of the states is −12.15 eV, with no empty range between that and the next filled states."]}, "run_times": {"this_property": ["Our DFT code, r²SCAN+rVV10 single point with density of states, 2 runs (18 atoms, 75 k-points, 500-point k-mesh for the density of states): 45 to 47 s each on 16 vCPUs (Intel Xeon).", "Of these, the runs added for the analysis of the shells (methods run: r²SCAN+rVV10) used 12 vCPU-minutes.", "Of these, the runs added for the analysis of the band edges (methods run: r²SCAN+rVV10) used 13 vCPU-minutes.", "A calculation may also rest on runs that weren't added for it."]}}